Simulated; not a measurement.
{"formula": "BaPtO2", "space_group": "Cmcm", "property": "Seebeck coefficient against doping and temperature", "of": {"carriers": "holes"}, "method": {"name": "Boltzmann equation at a constant relaxation time, on r²SCAN's bands with spin–orbit coupling", "program": "The DFT code and BoltzTraP2 26.3.1", "known_error": "In our only tests with gaps over 1 eV in r²SCAN, on three oxides and TiCoSb, whose gaps reach 2.2 eV, it fell short of all 14 measured coefficients, typically by a third."}, "notes": ["BoltzTraP2 interpolated the bands from 350 k-points that symmetry leaves distinct, and misses further points near the edges by about 1 meV.", "Each mass is that of one parabolic band with as many holes and the same conductivity or Seebeck coefficient. Those are of the holes alone, and count the undoped crystal's own among them.", "While one sign of carrier conducts, the coefficient depends on how the relaxation time changes with energy, and not on its length. The second set of values has scattering in proportion to the density of states, which in doped crystals missed measurements by more, nearly always falling short, and sometimes had the wrong sign.", "The highest power factor is sought among the dopings of 10¹⁷ to 10²¹ per cm³ that give the coefficient the carriers' own sign, and leave the Fermi level within 0.5 eV of the gap.", "Doping only moves the Fermi level in the static crystal's bands, which is crude at 10²¹ per cm³. Phonon drag and polarons are left out, and whether the crystal can be so doped or so heated isn't calculated."], "caution": "Some of these results are doubtful; see the notes after them.", "structure": {"cell": {"a": 5.78, "b": 9.085, "c": 5.567}, "sites": [["Ba", "4c", 0, 0.345, 0.25], ["Pt", "4a", 0, 0, 0], ["O", "8g", 0.2272, 0.0816, 0.25]], "relaxed_in": "r²SCAN", "starting_structure": "a calculated one from the Alexandria database"}, "values": {"net_doping_per_cm3": [1e+18, 1e+19, 1e+20, 1e+21], "seebeck_coefficient_microvolt_per_K": {"300 K": [707, 509, 310, 107], "600 K": [745, 546, 347, 141], "900 K": [553, 561, 365, 159]}, "seebeck_coefficient_with_scattering_by_density_of_states_microvolt_per_K": {"300 K": [717, 519, 325, 140], "600 K": [773, 576, 378, 172], "900 K": [-44, 569, 392, 184]}, "seebeck_coefficient_by_axis_microvolt_per_K": {"a": {"300 K": [623, 424, 223, 1], "600 K": [650, 460, 260, 46], "900 K": [-696, 263, 287, 90]}, "b": {"300 K": [669, 471, 275, 102], "600 K": [729, 544, 347, 155], "900 K": [-712, 345, 395, 207]}, "c": {"300 K": [708, 510, 311, 108], "600 K": [745, 547, 348, 141], "900 K": [640, 562, 365, 159]}}, "conductivity_over_relaxation_time_1e18_per_ohm_m_s": {"300 K": [0.03, 0.3, 3.0, 29], "600 K": [0.028, 0.28, 2.8, 27], "900 K": [0.035, 0.27, 2.7, 26]}, "conductivity_over_relaxation_time_by_axis_1e18_per_ohm_m_s": {"a": {"300 K": [0.00082, 0.0082, 0.076, 0.32], "600 K": [0.00039, 0.0039, 0.037, 0.21], "900 K": [0.0044, 0.003, 0.024, 0.16]}, "b": {"300 K": [0.00016, 0.0016, 0.015, 0.11], "600 K": [0.00013, 0.0013, 0.013, 0.12], "900 K": [0.0023, 0.0015, 0.013, 0.13]}, "c": {"300 K": [0.089, 0.89, 8.9, 86], "600 K": [0.085, 0.85, 8.5, 82], "900 K": [0.097, 0.81, 8.1, 78]}}, "undoped_seebeck_coefficient_microvolt_per_K": {"600 K": -135, "900 K": -70}, "undoped_seebeck_coefficient_with_scattering_by_density_of_states_microvolt_per_K": {"600 K": -808, "900 K": -507}, "undoped_seebeck_coefficient_by_axis_microvolt_per_K": {"a": {"600 K": -944, "900 K": -680}, "b": {"600 K": -968, "900 K": -702}, "c": {"600 K": 178, "900 K": 171}}, "undoped_conductivity_over_relaxation_time_1e18_per_ohm_m_s": {"600 K": 0.00049, "900 K": 0.024}, "undoped_conductivity_over_relaxation_time_by_axis_1e18_per_ohm_m_s": {"a": {"600 K": 0.00028, "900 K": 0.013}, "b": {"600 K": 0.00013, "900 K": 0.0068}, "c": {"600 K": 0.0011, "900 K": 0.051}}, "undoped_carriers_of_each_sign_per_cm3": {"600 K": 6700000000000000.0, "900 K": 3.5e+17}, "fermi_level_below_the_valence_band_top_eV": {"300 K": [-0.15, -0.09, -0.03, 0.05], "600 K": [-0.35, -0.23, -0.11, 0.04], "900 K": [-0.54, -0.37, -0.19, 0.02]}, "conductivity_mass_in_electron_masses": {"300 K": [0.94, 0.94, 0.94, 0.97], "600 K": [0.99, 0.99, 0.99, 1.0], "900 K": [1.0, 1.0, 1.0, 1.1]}, "seebeck_mass_in_electron_masses": {"300 K": [5.2, 5.2, 5.1, 3.9], "600 K": [3.5, 3.5, 3.4, 2.8], "900 K": [2.7, 2.7, 2.6, 2.2]}, "highest_power_factor_over_relaxation_time_1e10_W_per_m_K2_s": {"300 K": 43, "600 K": 59, "900 K": 68}, "doping_at_that_power_factor_per_cm3": {"300 K": 4e+20, "600 K": 6e+20, "900 K": 7e+20}, "seebeck_coefficient_at_that_power_factor_microvolt_per_K": {"300 K": 180, "600 K": 187, "900 K": 191}, "gap_of_these_bands_eV": 1.06}, "ground_state": {"method": "r²SCAN", "program": "dft", "energy_above_hull_meV_per_atom": 75, "magnetic_order": "none"}, "notes_on_the_results": {"notes": ["The undoped crystal's own electrons and holes change the coefficient by 10 μV/K or more up to 10¹⁸ per cm³ at 900 K, and the second set's often at heavier doping and lower temperature too. Those values hang on the gap, and on giving electrons and holes the same relaxation time. r²SCAN usually makes a gap too narrow. HSE06 gives these bands a gap of 1.85 eV.", "The bands have a gap of 1.06 eV, against a gap of 1.09 eV without spin–orbit coupling.", "Within 0.3 eV of their top, the valence bands have maxima at the zone-boundary point k = (0, 1, 0) (one valley). Here k is in the reciprocal axes of the conventional cell. Valleys with a barrier of under 15 meV between them count as one.", "The undoped values hang on the gap, and the coefficient above all on the assumption that electrons and holes have the same relaxation time. At 600 K they hold only for a perfect crystal, since a real one's defects can outnumber so few carriers. At 600 K the coefficient can be tens of μV/K off, since the sums count no state over 18 kT from the Fermi level. At 300 K the gap is too wide for the sums to give them.", "The values without an axis are for grains of all orientations side by side. It can conduct under 5% as well along a and along b as it does at best, so the coefficient there is of little use, and a few carriers of the other sign can set it.", "The remaining notes are on the crystal's structure and ground state.", "Another structure of this formula, one from our own calculations in space group Cmcm too but with its atoms arranged differently, lies 29 meV per atom below the crystal.", "In our tests on compounds of Rh, Ir, Pd, Pt or Au with oxygen or a halogen, so narrow a gap in r²SCAN was typically 45 to 65% narrower than HSE06's, which may itself be too wide."]}, "run_times": {"this_property": ["r²SCAN+SOC single point with band energies, 3 runs (8 atoms, 60 k-points): from 20 s (bands at 119 k-points) to 35 s (bands at 58 k-points) on 16 vCPUs (Intel Xeon), summing to 87 s.", "BoltzTraP2, band interpolation and Boltzmann transport (8 atoms, 6 bands, 350 irreducible k-points): 5 s on 4 vCPUs (Intel Xeon).", "BoltzTraP2, band interpolation and search for valleys (8 atoms, 6 bands, 350 irreducible k-points): 3 s on 4 vCPUs (Intel Xeon).", "Together these used 24 vCPU-minutes."]}}